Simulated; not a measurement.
{"formula": "MnGaICl4", "space_group": "C2/m", "property": "magnetic ground state among collinear orders", "method": {"name": "r²SCAN+U+rVV10 (U = 1.7 eV on Mn)", "program": "dft", "known_error": "On oxides and halides with a U in our tests, it told rightly whether a magnet has a net moment or is an antiferromagnet in 158 of 184, missed measured ordered moments by 0.3 μB on average, and gave an order to 10 of 11 that really have none. Its competing phases and elements may have used any of our builds. Put on one zero, their energies agreed within 0.13 meV per atom in nine of ten, but about one magnetic run in fifty ended in another state."}, "notes": ["The moments are spins alone, and a site's is that within a sphere whose radius is about 0.4 of its atom's shortest bond.", "The values with spin–orbit coupling rest on a further run, with no atom moved and the spins started along c. All the others leave it out.", "In our tests on five chlorides and bromides, the gap in r²SCAN with a U was up to 1.5 eV too narrow.", "With spin–orbit coupling a gap in r²SCAN+U+rVV10 is usually too narrow, so it needn't be nearer the real one than the gap without."], "caution": "Some of these results are doubtful; see the notes after them.", "structure": {"cell": {"a": 12.411, "b": 7.097, "c": 10.758, "beta": 116.55}, "sites": [["Mn", "4i", 0.0484, 0, 0.1895], ["Ga", "4i", 0.3762, 0, 0.6359], ["I", "4i", 0.1763, 0, 0.0411], ["Cl", "4i", 0.2771, 0, 0.7537], ["Cl", "4i", 0.2779, 0, 0.4096], ["Cl", "8j", -0.0021, 0.2561, 0.3115]], "relaxed_in": "r²SCAN+U+rVV10 (U = 1.7 eV on Mn)", "starting_structure": "a calculated one from the Alexandria database"}, "values": {"magnetic_order": "antiferromagnetic", "kind_of_order_is_decided_in_this_method": true, "net_moment_μB_per_formula_unit": 0.0, "site_moments_μB": {"Mn": [4.43, -4.43]}, "with_spin_orbit": {"sizes_of_spin_moments_μB": {"Mn": 4.43}}, "without_it_on_the_same_k_points": {"sizes_of_spin_moments_μB": {"Mn": 4.43}}, "list_of_orders": [{"order": "the ground state's order (spins opposed in all of the Mn–Mn pairs at 3.77 Å, none at 7.10 Å, none at 7.14 Å, all at 7.18 Å and all at 7.27 Å)", "energy_meV_per_magnetic_atom": -5.9}, {"order": "spins opposed in all of the Mn–Mn pairs at 3.77 Å, none at 7.10 Å, all at 7.14 Å, all at 7.18 Å and none at 7.27 Å", "energy_meV_per_magnetic_atom": -5.7}, {"order": "spins opposed in all of the Mn–Mn pairs at 3.77 Å, all at 7.10 Å, half at 7.14 Å, half at 7.18 Å and all at 7.27 Å", "energy_meV_per_magnetic_atom": -5.6}, {"order": "spins opposed in all of the Mn–Mn pairs at 3.77 Å, all at 7.10 Å, half at 7.14 Å, half at 7.18 Å and none at 7.27 Å", "energy_meV_per_magnetic_atom": -5.6}, {"order": "parallel spins", "energy_meV_per_magnetic_atom": 0}]}, "ground_state": {"method": "r²SCAN+U+rVV10", "program": "dft", "energy_above_hull_meV_per_atom": 68}, "notes_on_the_results": {"notes": ["By their coarse meshes of k-points, the list's energies can be several meV off.", "Spins are opposed in all of the Mn–Mn pairs at 3.70 Å. The spins form alternating (001) layers, 3.6 to 6.0 Å apart.", "This is the lowest state found from 17 collinear starts. The list's distances and energies, per Mn, are from rougher runs with fewer k-points, on the structure relaxed from parallel spins. With the two compared states relaxed and with the full k-points, this state lies 7.2 meV per Mn below parallel spins. The list leaves out further states, from −4.4 up."]}}